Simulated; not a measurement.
{"material": "amorphous SiO₂/largely crystalline HfO₂ with an oxide layer of 75% Sr and 25% Ti", "family": "dipole layers between amorphous silica and largely crystalline hafnia", "design": {"dopant": "Ti", "codopant": "Sr", "share": 75}, "added_cations_1e14_per_cm2": {"Sr": 5.44, "Ti": 1.81}, "method": "Learned potentials made this structure. NEP89 quenched the two films, and PET-MAD relaxed them, and then, with every mass set to 25 u, melted the middle of the stack at 5000 K, held it at 3200 K for 4.5 ps, cooled it to 1400 K in 9 ps and then to 100 K, and relaxed it. r²SCAN at 500 eV (PAW, Γ point, dipole correction) then relaxed it for up to 12 steps, towards 0.12 eV/Å. Atoms tagged 0 stayed where the potentials put them, and those tagged 2 moved as one body. The undoped stacks' and crystalline oxides' values were calculated beforehand in the DFT code, with the same PAW files. A threshold shift is the vacuum step of a blank, which is the same stack with a layer of HfO₂, less this stack's.", "check_against_measurements": "This method missed its check: for six elements, differences between mean shifts were 0.32 V off, where 0.25 was allowed and predicting no change gives 0.44. That supports a large change's direction, and not its size. The other quantities are unchecked. Measured with Sr alone, in other stacks: the most negative of five caps of unknown dose (Kirsch et al., Applied Physics Letters, 2008), whose shifts were 0.25 to 0.6 V in size (Sivasubramani et al., VLSI Symposium 2007). Measured with Ti alone, in other stacks: about +0.25 V for 1 nm of its oxide (Maeng et al., Applied Physics Letters 96, 082905, 2010).", "limits": "There is no silicon channel, gate metal or fixed charge, and the layer was put at the interface by hand. The potentials have no explicit long-range electrostatics. PET-MAD's energies favour large dipoles more than r²SCAN's do, so it probably exaggerates differences between layers. The slab's free faces can set its gap. The melt's height is fixed by an assumed volume for each oxide, which the added thickness mostly repeats.", "note": "This is one small glass. Its step scatters from glass to glass by 0.6 to 1.2 V, depending on the layer, so only the mean of many is a prediction. A state's shares are as the DFT code divides it among the atoms, and another division would give other shares.", "zero_of_the_shifts": "The blank only adds HfO₂ to HfO₂, which should shift nothing, yet its vacuum step lies 0.26 ± 0.05 V from that of the stack with no layer, for an unknown cause. So the zero of these shifts is unsure by about that much, and those from the blank were mostly more negative than the measured ones.", "threshold_shift_of_all_cells_V": {"mean": -0.927, "standard_error": 0.08, "cells": 128, "mean_from_the_stack_with_no_layer": -0.662}, "r2SCAN": {"vacuum_step_hafnia_less_silica_eV": 0.95, "slab_gap_eV": 2.852, "highest_filled_state_shares": {"O": 0.93, "Si": 0.0, "Hf": 0.04, "Sr": 0.02, "Ti": 0.0}, "lowest_empty_state_shares": {"O": 0.61, "Si": 0.37, "Hf": 0.0, "Sr": 0.02, "Ti": 0.0}, "threshold_shift_V": -1.916, "largest_force_left_eV_per_angstrom": 0.335, "dopants": {"Sr": {"effective_coordination_number": 5.15, "oxygen_bond_angstrom": 2.508, "share_of_its_oxygens_on_Si": 0.54, "share_of_its_oxygens_on_Hf": 0.42}, "Ti": {"effective_coordination_number": 4.44, "oxygen_bond_angstrom": 1.874, "share_of_its_oxygens_on_Si": 0.33, "share_of_its_oxygens_on_Hf": 0.44}}, "Si_O_Si_bridges": 44, "oxygens_on_one_Si": 8, "O_O_bonds": 0}, "HSE06_on_that_structure": {"vacuum_step_hafnia_less_silica_eV": 0.904, "slab_gap_eV": 3.746}, "structure_from_the_learned_potentials": {"cell_angstrom": [10.5, 10.5, 29.0], "elements": "O Si Si Si O O O Si O O O O O O O Si O O Si Si O O Si O O Si O O Si O Si O Si O Si O O O Si O O O O O Si Si O O O Si O O O O Si O O Si O O O O O Si O Si O Si Si Si O O O O Hf O O O Hf Hf O Hf O Hf Hf O O Hf O O O O Hf O O O O Hf Hf O O O Hf O O Hf O O O O Hf O Hf Hf O O Hf Hf Hf O O O O O O O O O Hf O O Hf Hf Hf Hf O O O O Hf O O O O Sr O O Sr O O Ti Sr Sr O O Ti Sr O O Sr O O", "tags": "000101011001010100111011011100010111100000010000100101010111101011000101121212111112222212121112122222221121222112121211212212111121221211222111111111111111111111", "positions_angstrom": [[7.743, 0.365, 5.572], [9.655, 6.299, 8.19], [7.18, 1.645, 6.447], [8.524, 6.333, 11.06], [1.966, 5.513, 5.774], [2.694, 3.941, 9.721], [10.245, 7.582, 7.405], [2.535, 9.506, 10.381], [1.841, 0.412, 10.855], [6.762, 8.245, 5.377], [7.498, 1.3, 8.025], [9.647, 0.769, 10.215], [8.402, 5.485, 7.54], [9.282, 5.043, 11.692], [0.429, 5.288, 8.112], [8.282, 0.475, 11.102], [3.124, 0.401, 6.798], [3.268, 7.054, 7.536], [2.412, 8.472, 13.119], [2.035, 3.59, 11.192], [7.112, 5.675, 10.583], [9.973, 4.476, 5.82], [5.591, 6.205, 11.062], [5.933, 7.758, 11.446], [5.882, 6.712, 7.364], [0.354, 7.121, 14.602], [8.496, 7.548, 12.059], [7.344, 10.065, 10.094], [1.796, 0.036, 7.668], [5.55, 1.588, 6.247], [4.544, 6.226, 8.123], [1.894, 8.516, 11.52], [3.195, 3.532, 8.214], [9.314, 6.695, 9.691], [10.322, 4.59, 12.925], [7.577, 1.894, 11.249], [10.215, 5.705, 14.122], [1.057, 1.199, 8.562], [6.973, 10.341, 8.574], [4.412, 6.795, 5.238], [4.245, 4.676, 7.74], [9.366, 8.758, 5.386], [4.045, 2.17, 8.323], [3.082, 2.944, 12.171], [7.913, 9.271, 5.966], [8.308, 4.665, 6.142], [7.144, 5.593, 5.339], [2.264, 9.379, 8.713], [1.289, 4.755, 12.117], [2.872, 6.86, 5.958], [5.365, 10.351, 8.216], [4.69, 6.351, 9.702], [7.734, 9.245, 7.615], [4.118, 9.563, 10.708], [6.051, 6.814, 5.753], [0.668, 2.754, 10.671], [7.751, 3.126, 6.116], [8.593, 8.716, 13.176], [9.913, 3.19, 13.468], [4.008, 8.17, 12.997], [0.506, 7.477, 16.125], [1.903, 3.441, 7.202], [1.766, 7.094, 13.733], [0.908, 4.65, 6.679], [5.0, 5.221, 12.138], [5.018, 8.974, 11.986], [0.64, 10.018, 6.697], [0.274, 8.526, 6.206], [4.538, 0.976, 7.365], [0.686, 1.231, 10.127], [1.712, 7.989, 5.568], [8.757, 10.147, 12.389], [8.702, 4.071, 19.878], [2.191, 5.824, 21.941], [9.88, 2.402, 19.56], [10.164, 2.328, 21.734], [7.748, 0.466, 16.059], [2.192, 9.324, 21.944], [4.823, 2.136, 19.693], [4.701, 6.058, 19.624], [8.53, 2.479, 17.911], [9.932, 5.722, 19.606], [8.809, 9.122, 17.942], [3.657, 9.323, 23.341], [6.322, 0.58, 22.239], [7.437, 2.331, 21.942], [4.909, 5.829, 21.757], [6.322, 7.578, 22.24], [0.805, 0.602, 20.095], [4.952, 0.577, 23.714], [6.015, 2.04, 18.095], [7.767, 4.08, 23.758], [10.048, 9.274, 19.614], [5.718, 4.081, 19.928], [0.793, 4.048, 20.063], [7.434, 9.329, 21.944], [3.322, 2.57, 18.394], [3.657, 2.322, 23.341], [8.914, 2.328, 23.322], [10.206, 7.578, 23.689], [7.766, 0.581, 23.757], [10.162, 5.827, 21.734], [3.656, 5.823, 23.339], [4.909, 9.328, 21.758], [0.83, 7.458, 19.987], [2.136, 0.717, 18.485], [2.509, 7.572, 23.758], [6.282, 9.298, 18.15], [2.509, 4.073, 23.757], [4.952, 7.574, 23.715], [1.077, 0.573, 22.222], [8.491, 5.85, 18.061], [1.924, 7.342, 18.066], [1.077, 4.073, 22.22], [3.551, 7.799, 19.381], [2.509, 0.573, 23.762], [7.205, 4.196, 18.221], [8.914, 5.827, 23.322], [1.936, 4.019, 17.783], [3.534, 0.565, 20.061], [10.207, 4.075, 23.69], [8.805, 7.562, 19.992], [10.204, 0.578, 23.69], [4.952, 4.077, 23.716], [6.054, 7.662, 20.144], [4.91, 2.33, 21.758], [6.138, 0.55, 20.108], [6.016, 6.061, 18.179], [4.76, 9.433, 19.535], [3.137, 5.468, 18.567], [2.192, 2.322, 21.944], [7.449, 7.593, 18.538], [1.076, 7.574, 22.22], [8.913, 9.327, 23.322], [7.464, 0.54, 18.134], [7.436, 5.828, 21.943], [1.068, 9.314, 18.231], [0.74, 2.303, 18.018], [7.767, 7.578, 23.756], [6.322, 4.079, 22.24], [10.162, 9.328, 21.734], [2.705, 4.064, 15.997], [3.801, 10.138, 17.833], [8.857, 0.551, 19.616], [10.264, 9.82, 16.068], [7.439, 8.898, 14.245], [3.06, 7.984, 16.509], [3.25, 5.118, 13.836], [6.364, 1.834, 14.201], [2.195, 9.62, 14.193], [3.237, 9.709, 15.999], [4.694, 2.526, 16.15], [8.39, 2.813, 15.323], [6.663, 4.005, 16.378], [5.734, 10.237, 12.648], [6.471, 0.075, 14.627], [8.735, 3.37, 9.923], [4.874, 10.408, 15.397], [1.989, 0.492, 16.397], [5.304, 2.123, 12.073], [0.691, 5.66, 17.967], [9.987, 8.387, 13.957]]}, "structure_after_r2SCAN": {"cell_angstrom": [10.5, 10.5, 29.0], "elements": "O Si Si Si O O O Si O O O O O O O Si O O Si Si O O Si O O Si O O Si O Si O Si O Si O O O Si O O O O O Si Si O O O Si O O O O Si O O Si O O O O O Si O Si O Si Si Si O O O O Hf O O O Hf Hf O Hf O Hf Hf O O Hf O O O O Hf O O O O Hf Hf O O O Hf O O Hf O O O O Hf O Hf Hf O O Hf Hf Hf O O O O O O O O O Hf O O Hf Hf Hf Hf O O O O Hf O O O O Sr O O Sr O O Ti Sr Sr O O Ti Sr O O Sr O O", "tags": "000101011001010100111011011100010111100000010000100101010111101011000101121212111112222212121112122222221121222112121211212212111121221211222111111111111111111111", "positions_angstrom": [[7.743, 0.365, 5.572], [9.655, 6.299, 8.19], [7.18, 1.645, 6.447], [8.475, 6.599, 11.005], [1.966, 5.513, 5.774], [2.768, 3.936, 9.754], [10.245, 7.582, 7.405], [2.46, 9.464, 10.34], [1.886, 0.411, 10.825], [6.762, 8.245, 5.377], [7.498, 1.3, 8.025], [9.684, 0.768, 10.363], [8.402, 5.485, 7.54], [9.471, 5.646, 11.809], [0.429, 5.288, 8.112], [8.236, 0.489, 11.11], [3.124, 0.401, 6.798], [3.268, 7.054, 7.536], [2.088, 8.518, 12.987], [2.074, 3.594, 11.247], [7.139, 5.703, 10.704], [9.973, 4.476, 5.82], [5.549, 6.101, 11.098], [5.717, 7.606, 11.666], [5.882, 6.712, 7.364], [0.144, 7.14, 14.552], [8.228, 7.986, 11.703], [7.382, 10.031, 10.078], [1.796, 0.036, 7.668], [5.55, 1.588, 6.247], [4.544, 6.226, 8.123], [1.694, 8.467, 11.37], [3.195, 3.532, 8.214], [9.229, 6.828, 9.604], [10.379, 4.784, 12.894], [7.454, 1.862, 11.164], [10.201, 5.582, 14.307], [1.057, 1.199, 8.562], [6.973, 10.341, 8.574], [4.412, 6.795, 5.238], [4.245, 4.676, 7.74], [9.366, 8.758, 5.386], [4.045, 2.17, 8.323], [2.97, 2.762, 12.212], [7.913, 9.271, 5.966], [8.308, 4.665, 6.142], [7.144, 5.593, 5.339], [2.264, 9.379, 8.713], [1.35, 4.794, 12.131], [2.872, 6.86, 5.958], [5.365, 10.351, 8.216], [4.737, 6.331, 9.694], [7.734, 9.245, 7.615], [4.034, 9.357, 10.619], [6.051, 6.814, 5.753], [0.727, 2.783, 10.633], [7.751, 3.126, 6.116], [8.304, 8.786, 13.103], [9.635, 3.393, 12.942], [3.722, 8.28, 13.024], [0.314, 7.741, 15.984], [1.903, 3.441, 7.202], [1.504, 7.127, 13.609], [0.908, 4.65, 6.679], [4.931, 5.039, 12.08], [4.838, 8.914, 11.984], [0.64, 10.018, 6.697], [0.274, 8.526, 6.206], [4.538, 0.976, 7.365], [0.707, 1.249, 10.142], [1.712, 7.989, 5.568], [8.57, 10.326, 12.552], [8.407, 4.277, 19.398], [1.928, 6.017, 21.475], [9.597, 2.608, 19.11], [9.901, 2.522, 21.268], [7.589, 0.617, 15.632], [1.928, 9.517, 21.478], [4.586, 2.328, 19.219], [4.456, 6.26, 19.168], [8.216, 2.693, 17.44], [9.629, 5.912, 19.148], [8.575, 9.351, 17.487], [3.394, 9.516, 22.875], [6.058, 0.773, 21.774], [7.174, 2.524, 21.476], [4.646, 6.022, 21.291], [6.058, 7.771, 21.774], [0.539, 0.812, 19.645], [4.689, 0.77, 23.248], [5.694, 2.158, 17.561], [7.504, 4.273, 23.292], [9.803, 9.483, 19.148], [5.462, 4.278, 19.411], [0.522, 4.221, 19.588], [7.171, 9.523, 21.479], [3.045, 2.769, 17.988], [3.394, 2.516, 22.876], [8.651, 2.521, 22.856], [9.943, 7.772, 23.223], [7.503, 0.774, 23.291], [9.899, 6.02, 21.268], [3.393, 6.016, 22.873], [4.646, 9.522, 21.292], [0.57, 7.658, 19.517], [1.891, 0.92, 18.094], [2.246, 7.766, 23.292], [6.027, 9.497, 17.685], [2.246, 4.266, 23.291], [4.689, 7.768, 23.249], [0.814, 0.766, 21.756], [8.206, 6.038, 17.558], [1.682, 7.493, 17.702], [0.814, 4.266, 21.754], [3.315, 7.989, 18.978], [2.246, 0.766, 23.296], [6.888, 4.422, 17.722], [8.651, 6.02, 22.856], [1.644, 4.195, 17.412], [3.307, 0.76, 19.618], [9.944, 4.268, 23.224], [8.552, 7.754, 19.497], [9.941, 0.771, 23.224], [4.689, 4.27, 23.25], [5.822, 7.849, 19.67], [4.647, 2.523, 21.293], [5.909, 0.75, 19.632], [5.723, 6.295, 17.674], [4.539, 9.608, 19.122], [2.857, 5.675, 18.156], [1.929, 2.515, 21.478], [7.201, 7.803, 18.05], [0.813, 7.767, 21.754], [8.65, 9.521, 22.856], [7.21, 0.73, 17.715], [7.173, 6.022, 21.477], [0.859, 9.555, 17.803], [0.452, 2.467, 17.558], [7.504, 7.771, 23.29], [6.058, 4.272, 21.774], [9.899, 9.521, 21.268], [2.458, 4.308, 15.642], [3.527, 10.246, 17.444], [8.6, 0.761, 19.176], [10.153, 10.123, 15.641], [7.091, 8.841, 14.103], [2.908, 8.039, 16.082], [3.64, 5.824, 14.214], [6.103, 1.916, 13.884], [1.728, 9.72, 13.94], [3.024, 9.825, 15.691], [4.246, 2.541, 15.656], [8.037, 2.99, 14.92], [6.268, 4.223, 15.881], [5.586, 10.233, 12.453], [6.262, 0.17, 14.348], [8.856, 3.519, 10.621], [4.629, 10.509, 15.056], [1.876, 0.765, 15.983], [5.135, 2.163, 11.772], [0.41, 5.818, 17.545], [9.644, 8.227, 13.816]]}, "run_times": ["melt and quench of 2 cells with the learned potential PET-MAD, 64 runs (162 atoms): 2,042 to 5,028 s each on 4 vCPUs (AMD EPYC, Intel Xeon).", "r²SCAN relaxation, 128 runs (162 atoms): 118 to 1,230 s each on 16 vCPUs (AMD EPYC, Intel Xeon).", "HSE06 single point, 4 runs (162 atoms): 370 to 527 s each on 16 vCPUs (AMD EPYC)."]}